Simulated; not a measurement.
{"formula": "Zn2Ga5Sn", "space_group": "Immm", "property": "electric field gradients and quadrupole couplings", "method": {"name": "r²SCAN", "program": "dft", "known_error": "In our tests on 74 crystals, 83 quadrupole couplings of various elements lay typically 10% from the measured ones, and within 25% four times in five, though small ones can be far off."}, "notes": ["The gradients are for atoms at rest. Vzz is the tensor's principal value of largest size. A coupling is the size of eQVzz/h, for the isotope's tabulated quadrupole moment Q (Stone, IAEA, INDC(NDS)-0833, 2021). A site's number counts its element's sites in the structure's order.", "Spin–orbit coupling is left out, which can move the gradients at and beside Sn. In our tests it moved some heavy elements' by next to nothing, and Bi's in Bi₂Se₃ by over half.", "The remaining notes are on the crystal's structure and ground state.", "r²SCAN puts grey tin, the reference for Sn, about 0.1 eV per atom too far below white tin, the metal (against the real difference in Mehl et al., arXiv:2010.07168). So a metal's formation energy can be about 0.1 eV too high for each Sn atom, as our fit to measured intermetallics also finds, with a wide scatter. That changes its energy above the hull only where elemental Sn is a competing phase."], "caution": "Some of these results are doubtful; see the notes after them.", "structure": {"cell": {"a": 3.92, "b": 7.914, "c": 9.548}, "sites": [["Zn", "4i", 0, 0, 0.2688], ["Ga", "2a", 0, 0, 0], ["Ga", "8l", 0, 0.3025, 0.3592], ["Sn", "2d", 0.5, 0, 0.5]], "relaxed_in": "r²SCAN", "starting_structure": "a calculated one from the Alexandria database"}, "values": {"sites": {"Zn": {"Vzz_1e21_V_per_m2": -2.08, "asymmetry": 0.9, "isotope": "67Zn", "quadrupole_coupling_size_MHz": 6.14, "highest_NQR_line_MHz": 1.65}, "Ga1": {"Vzz_1e21_V_per_m2": -4.47, "asymmetry": 0.54, "Vzz_axis": "along c (towards a neighbouring Zn)", "isotope": "69Ga", "quadrupole_coupling_size_MHz": 18.5, "highest_NQR_line_MHz": 9.68}, "Ga2": {"Vzz_1e21_V_per_m2": -3.31, "asymmetry": 0.39, "Vzz_axis": "at 22° to its shortest bond (to Zn)", "isotope": "69Ga", "quadrupole_coupling_size_MHz": 13.7, "highest_NQR_line_MHz": 7.01}, "Sn": {"Vzz_1e21_V_per_m2": 2.18, "asymmetry": 0.64}}}, "ground_state": {"method": "r²SCAN", "program": "dft", "energy_above_hull_meV_per_atom": 126, "magnetic_order": "none"}, "notes_on_the_results": {"notes": ["By Löwdin's projections, Ga1's p orbital along the axis of Vzz holds 0.85 electrons, and the two across it 0.64 each on average; Ga2's p orbital along the axis of Vzz holds 0.75 electrons, and the two across it 0.70 each on average. These counts move charge from anions to cations, so they compare only between sites with like neighbours, and to about 0.03 electron. In our tests such counts followed large changes of a gradient, but not always those of about 10%.", "At Zn and Sn, a coarser mesh of k-points may change the gradient by up to a quarter, or by 0.04 × 10²¹ V/m² where it is small.", "Where the asymmetry is near 1, Vzz's sign and axis say little.", "The remaining notes are on the crystal's structure and ground state.", "The crystal's relaxation moved far from the starting structure."]}, "run_times": {"this_property": ["r²SCAN single point with electric field gradients, 2 runs (8 atoms): 17 s (1,280 k-points) and 41 s (3,645 k-points) on 16 vCPUs (Intel Xeon).", "r²SCAN single point (8 atoms, 640 k-points): 60 s on 4 vCPUs (Intel Xeon).", "Together these used 19 vCPU-minutes."]}}